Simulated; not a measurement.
{"material": "amorphous SiO₂/largely crystalline HfO₂ with an oxide layer of 75% Li and 25% Y", "family": "dipole layers between amorphous silica and largely crystalline hafnia", "design": {"dopant": "Y", "codopant": "Li", "share": 75}, "added_cations_1e14_per_cm2": {"Li": 5.44, "Y": 1.81}, "method": "Learned potentials made this structure. NEP89 quenched the two films, and PET-MAD relaxed them, and then, with every mass set to 25 u, melted the middle of the stack at 5000 K, held it at 3200 K for 4.5 ps, cooled it to 1400 K in 9 ps and then to 100 K, and relaxed it. r²SCAN at 500 eV (PAW, Γ point, dipole correction) then relaxed it for up to 12 steps, towards 0.12 eV/Å. Atoms tagged 0 stayed where the potentials put them, and those tagged 2 moved as one body. The undoped stacks' and crystalline oxides' values were calculated beforehand in the DFT code, with the same PAW files. A threshold shift is the vacuum step of a blank, which is the same stack with a layer of HfO₂, less this stack's.", "check_against_measurements": "This method missed its check: for six elements, differences between mean shifts were 0.32 V off, where 0.25 was allowed and predicting no change gives 0.44. That supports a large change's direction, and not its size. The other quantities are unchecked. No measured shift was compared for Li. Measured with Y alone, in other stacks: −0.14 V for 0.1 nm of its oxide, and −0.22 V for 0.7 nm (Zheng et al., IEEE Transactions on Electron Devices, 2022).", "limits": "There is no silicon channel, gate metal or fixed charge, and the layer was put at the interface by hand. The potentials have no explicit long-range electrostatics. PET-MAD's energies favour large dipoles more than r²SCAN's do, so it probably exaggerates differences between layers. The slab's free faces can set its gap. The melt's height is fixed by an assumed volume for each oxide, which the added thickness mostly repeats.", "note": "This is one small glass. Its step scatters from glass to glass by 0.6 to 1.2 V, depending on the layer, so only the mean of many is a prediction. A state's shares are as the DFT code divides it among the atoms, and another division would give other shares.", "zero_of_the_shifts": "The blank only adds HfO₂ to HfO₂, which should shift nothing, yet its vacuum step lies 0.26 ± 0.05 V from that of the stack with no layer, for an unknown cause. So the zero of these shifts is unsure by about that much, and those from the blank were mostly more negative than the measured ones.", "threshold_shift_of_all_cells_V": {"mean": -0.751, "standard_error": 0.082, "cells": 127, "mean_from_the_stack_with_no_layer": -0.49}, "r2SCAN": {"vacuum_step_hafnia_less_silica_eV": 0.579, "slab_gap_eV": 3.501, "highest_filled_state_shares": {"O": 0.94, "Si": 0.01, "Hf": 0.03, "Li": 0.0, "Y": 0.01}, "lowest_empty_state_shares": {"O": 0.69, "Si": 0.27, "Hf": 0.01, "Li": 0.03, "Y": 0.0}, "threshold_shift_V": -2.409, "largest_force_left_eV_per_angstrom": 0.079, "dopants": {"Li": {"effective_coordination_number": 3.4, "oxygen_bond_angstrom": 1.969, "share_of_its_oxygens_on_Si": 0.75, "share_of_its_oxygens_on_Hf": 0.65}, "Y": {"effective_coordination_number": 5.29, "oxygen_bond_angstrom": 2.266, "share_of_its_oxygens_on_Si": 0.42, "share_of_its_oxygens_on_Hf": 0.83}}, "Si_O_Si_bridges": 40, "oxygens_on_one_Si": 16, "O_O_bonds": 0}, "structure_from_the_learned_potentials": {"cell_angstrom": [10.5, 10.5, 28.0], "elements": "O O Si O O Si O O O O Si Si O Si O O Si Si Si O Si O O O Si Si O O O O Si Si O O O O Si O O O O O Si O Si Si O Si O O O O Si O O O O O O O O Si O Si Si Si O O Si O O O O O Hf O O O O O O Hf Hf Hf Hf O Hf Hf O O O O O O O Hf O Hf O O O O O O Hf O Hf Hf O O Hf O Hf O O O O O Hf Hf Hf O O Hf O O O Hf O O O Hf Hf O O Hf O O O O Hf Hf O O O O O O Li Li O Li Li Li Y Li O Y", "tags": "10011100110111100111001010010100011010000001010000110001011001111111010121122121211112211111222221211221122211222122111111112222111221221211222211111111111111", "positions_angstrom": [[10.329, 5.741, 11.175], [4.109, 6.675, 7.444], [1.584, 4.051, 7.967], [0.973, 0.437, 13.305], [7.608, 5.599, 11.048], [1.388, 5.744, 10.69], [2.352, 7.379, 5.69], [8.678, 5.124, 7.584], [4.095, 1.552, 10.192], [8.257, 3.689, 9.522], [1.629, 8.667, 6.411], [8.993, 5.252, 11.989], [0.303, 4.374, 16.367], [1.335, 8.776, 9.628], [8.29, 9.977, 12.342], [1.655, 8.47, 8.037], [7.398, 9.168, 8.5], [8.038, 6.533, 14.75], [9.131, 10.112, 10.902], [3.369, 4.329, 14.221], [3.836, 0.393, 6.268], [2.869, 3.189, 7.499], [1.732, 3.092, 18.424], [0.127, 3.354, 7.802], [2.808, 3.968, 12.783], [7.943, 5.652, 6.22], [7.91, 9.407, 5.4], [10.354, 9.189, 10.299], [6.96, 10.434, 7.58], [1.726, 7.323, 10.312], [5.672, 6.67, 7.863], [6.789, 10.482, 5.959], [5.194, 10.15, 5.718], [2.231, 10.128, 9.874], [0.341, 7.643, 17.582], [5.534, 3.272, 6.625], [2.265, 10.449, 14.206], [0.074, 8.82, 5.923], [6.182, 8.06, 8.559], [6.534, 6.389, 6.532], [7.602, 4.289, 5.347], [2.514, 9.981, 6.017], [3.943, 3.288, 6.269], [4.654, 9.511, 10.01], [9.007, 8.393, 6.126], [6.694, 10.34, 12.677], [3.984, 0.674, 7.874], [2.973, 6.073, 6.438], [8.116, 2.613, 7.25], [3.692, 1.853, 5.515], [3.66, 0.955, 17.13], [1.611, 4.6, 9.525], [9.042, 3.619, 8.098], [3.614, 4.779, 5.615], [7.008, 1.477, 5.314], [2.419, 5.262, 11.856], [8.846, 6.849, 5.573], [4.006, 3.069, 12.155], [1.57, 9.65, 15.518], [8.65, 8.45, 7.724], [5.913, 5.393, 8.831], [3.766, 0.151, 9.416], [9.557, 1.17, 11.046], [0.674, 10.214, 16.79], [5.052, 2.283, 11.24], [6.907, 4.624, 9.94], [7.162, 7.848, 14.414], [6.038, 3.43, 10.603], [7.038, 2.917, 6.084], [7.832, 9.682, 9.948], [1.665, 5.462, 7.189], [6.166, 1.229, 11.898], [0.534, 6.053, 22.679], [3.366, 4.244, 16.597], [3.472, 4.424, 18.551], [8.174, 7.794, 20.67], [5.454, 0.799, 20.866], [6.541, 10.496, 14.27], [8.218, 2.542, 22.625], [5.697, 4.445, 17.495], [0.528, 2.553, 22.684], [8.875, 7.89, 18.009], [2.014, 7.615, 18.632], [10.28, 2.026, 12.889], [4.997, 4.749, 15.496], [0.527, 9.556, 22.686], [6.926, 4.294, 22.252], [5.294, 8.186, 18.057], [8.408, 4.129, 17.453], [1.605, 9.801, 18.138], [9.076, 3.648, 12.171], [0.921, 1.314, 16.865], [8.174, 4.291, 20.667], [8.218, 9.539, 22.631], [5.453, 4.299, 20.862], [1.676, 7.804, 22.256], [0.204, 0.801, 20.868], [8.428, 0.552, 18.398], [2.924, 7.81, 20.67], [1.676, 5.623, 18.664], [7.201, 9.43, 18.061], [8.174, 0.79, 20.672], [5.453, 7.802, 20.864], [4.776, 6.6, 14.804], [2.505, 1.23, 18.595], [0.201, 7.803, 20.87], [4.338, 2.549, 21.151], [6.924, 7.794, 22.255], [5.756, 9.047, 12.361], [3.106, 1.26, 14.642], [1.674, 0.804, 22.26], [8.223, 6.038, 22.625], [9.589, 2.548, 21.154], [9.547, 9.974, 16.72], [5.777, 2.547, 22.679], [2.97, 9.555, 22.63], [3.411, 7.691, 17.314], [9.531, 2.392, 19.012], [7.901, 3.183, 15.734], [7.172, 5.009, 18.693], [10.488, 4.21, 18.284], [4.127, 2.582, 19.121], [5.143, 9.209, 16.206], [5.2, 8.423, 14.374], [2.925, 4.302, 20.666], [2.975, 6.054, 22.62], [2.972, 2.557, 22.628], [9.591, 6.048, 21.153], [9.541, 9.526, 19.132], [8.893, 6.091, 13.38], [4.46, 6.16, 19.103], [9.587, 9.55, 21.157], [6.923, 0.794, 22.257], [5.984, 2.975, 15.054], [5.781, 6.047, 22.676], [4.342, 6.05, 21.148], [9.295, 5.946, 19.002], [0.203, 4.298, 20.868], [9.26, 2.296, 14.544], [4.329, 9.487, 19.098], [1.679, 4.301, 22.254], [4.337, 9.551, 21.155], [5.776, 9.547, 22.683], [2.924, 0.808, 20.673], [3.358, 9.355, 13.628], [8.955, 7.049, 15.988], [7.414, 1.571, 16.892], [6.985, 6.873, 18.104], [3.904, 9.365, 11.788], [5.93, 8.464, 10.602], [7.21, 5.17, 15.136], [0.207, 6.341, 16.176], [8.101, 2.452, 10.995], [3.204, 9.518, 16.742], [1.886, 2.972, 15.671], [8.177, 9.461, 15.186], [1.384, 3.194, 13.104], [5.357, 1.023, 15.905]]}, "structure_after_r2SCAN": {"cell_angstrom": [10.5, 10.5, 28.0], "elements": "O O Si O O Si O O O O Si Si O Si O O Si Si Si O Si O O O Si Si O O O O Si Si O O O O Si O O O O O Si O Si Si O Si O O O O Si O O O O O O O O Si O Si Si Si O O Si O O O O O Hf O O O O O O Hf Hf Hf Hf O Hf Hf O O O O O O O Hf O Hf O O O O O O Hf O Hf Hf O O Hf O Hf O O O O O Hf Hf Hf O O Hf O O O Hf O O O Hf Hf O O Hf O O O O Hf Hf O O O O O O Li Li O Li Li Li Y Li O Y", "tags": "10011100110111100111001010010100011010000001010000110001011001111111010121122121211112211111222221211221122211222122111111112222111221221211222211111111111111", "positions_angstrom": [[10.338, 5.748, 11.107], [4.109, 6.675, 7.444], [1.584, 4.051, 7.967], [1.003, 0.428, 13.205], [7.627, 5.61, 11.024], [1.402, 5.754, 10.669], [2.352, 7.379, 5.69], [8.678, 5.124, 7.584], [4.175, 1.472, 10.197], [8.262, 3.685, 9.514], [1.629, 8.667, 6.411], [9.021, 5.261, 11.953], [0.402, 4.436, 16.264], [1.338, 8.784, 9.626], [8.325, 9.964, 12.322], [1.655, 8.47, 8.037], [7.398, 9.168, 8.5], [8.069, 6.562, 14.677], [9.145, 10.114, 10.89], [3.426, 4.349, 14.151], [3.836, 0.393, 6.268], [2.869, 3.189, 7.499], [1.787, 3.142, 18.327], [0.127, 3.354, 7.802], [2.834, 3.979, 12.736], [7.943, 5.652, 6.22], [7.91, 9.407, 5.4], [10.358, 9.183, 10.281], [6.96, 10.434, 7.58], [1.739, 7.33, 10.29], [5.672, 6.67, 7.863], [6.789, 10.482, 5.959], [5.194, 10.15, 5.718], [2.201, 10.165, 9.831], [0.383, 7.712, 17.482], [5.534, 3.272, 6.625], [2.291, 10.451, 14.131], [0.074, 8.82, 5.923], [6.182, 8.06, 8.559], [6.534, 6.389, 6.532], [7.602, 4.289, 5.347], [2.514, 9.981, 6.017], [3.943, 3.288, 6.269], [4.581, 9.402, 9.957], [9.007, 8.393, 6.126], [6.737, 10.347, 12.665], [3.984, 0.674, 7.874], [2.973, 6.073, 6.438], [8.116, 2.613, 7.25], [3.692, 1.853, 5.515], [3.674, 1.014, 17.019], [1.627, 4.598, 9.513], [9.042, 3.619, 8.098], [3.614, 4.779, 5.615], [7.008, 1.477, 5.314], [2.448, 5.286, 11.819], [8.846, 6.849, 5.573], [4.004, 3.071, 12.074], [1.602, 9.688, 15.453], [8.65, 8.45, 7.724], [5.913, 5.393, 8.831], [3.761, 0.114, 9.407], [9.558, 1.176, 10.994], [0.715, 10.246, 16.731], [5.091, 2.271, 11.232], [6.918, 4.625, 9.937], [7.176, 7.854, 14.315], [6.049, 3.424, 10.569], [7.038, 2.917, 6.084], [7.84, 9.689, 9.935], [1.665, 5.462, 7.189], [6.243, 1.258, 11.885], [0.599, 6.114, 22.579], [3.45, 4.224, 16.523], [3.512, 4.48, 18.469], [8.239, 7.856, 20.57], [5.519, 0.86, 20.765], [6.598, 10.508, 14.249], [8.284, 2.604, 22.525], [5.783, 4.5, 17.403], [0.594, 2.615, 22.584], [8.915, 7.932, 17.947], [2.043, 7.666, 18.556], [10.324, 2.026, 12.831], [5.061, 4.746, 15.426], [0.592, 9.617, 22.586], [6.991, 4.355, 22.152], [5.333, 8.199, 17.996], [8.486, 4.178, 17.332], [1.664, 9.848, 18.072], [9.099, 3.66, 12.126], [0.96, 1.348, 16.81], [8.239, 4.353, 20.567], [8.283, 9.601, 22.531], [5.518, 4.36, 20.762], [1.741, 7.866, 22.156], [0.269, 0.862, 20.768], [8.496, 0.602, 18.314], [2.989, 7.872, 20.57], [1.722, 5.674, 18.572], [7.26, 9.466, 17.948], [8.239, 0.852, 20.572], [5.518, 7.863, 20.764], [4.824, 6.609, 14.769], [2.556, 1.282, 18.516], [0.266, 7.865, 20.77], [4.403, 2.611, 21.051], [6.99, 7.856, 22.155], [5.771, 9.093, 12.31], [3.142, 1.266, 14.52], [1.739, 0.865, 22.16], [8.288, 6.1, 22.525], [9.654, 2.61, 21.054], [9.59, 10.036, 16.626], [5.842, 2.608, 22.579], [3.035, 9.617, 22.53], [3.431, 7.743, 17.238], [9.581, 2.447, 18.91], [7.955, 3.202, 15.653], [7.264, 5.04, 18.599], [10.556, 4.267, 18.173], [4.186, 2.634, 19.019], [5.18, 9.231, 16.139], [5.211, 8.425, 14.336], [2.99, 4.363, 20.566], [3.04, 6.115, 22.52], [3.037, 2.618, 22.528], [9.656, 6.109, 21.053], [9.601, 9.582, 19.035], [8.951, 6.127, 13.32], [4.502, 6.227, 18.996], [9.652, 9.612, 21.057], [6.988, 0.855, 22.157], [6.04, 2.975, 14.972], [5.846, 6.109, 22.576], [4.407, 6.112, 21.048], [9.354, 5.991, 18.9], [0.268, 4.36, 20.768], [9.315, 2.282, 14.474], [4.407, 9.555, 18.992], [1.744, 4.363, 22.154], [4.402, 9.612, 21.055], [5.841, 9.608, 22.583], [2.989, 0.869, 20.573], [3.36, 9.329, 13.562], [8.97, 7.092, 15.916], [7.466, 1.616, 16.819], [7.037, 6.901, 18.032], [3.925, 9.367, 11.778], [5.908, 8.425, 10.604], [7.263, 5.178, 15.024], [0.269, 6.423, 16.069], [8.086, 2.451, 11.021], [3.249, 9.568, 16.698], [1.961, 2.976, 15.622], [8.196, 9.473, 15.201], [1.415, 3.206, 13.041], [5.436, 1.04, 15.893]]}, "run_times": ["melt and quench of 2 cells with the learned potential PET-MAD, 64 runs (158 atoms): 1,985 to 5,179 s each on 4 vCPUs (AMD EPYC, Intel Xeon).", "r²SCAN relaxation, 127 runs (158 atoms): 90 to 595 s each on 16 vCPUs (AMD EPYC, Intel Xeon).", "HSE06 single point, 4 runs (158 atoms): 403 to 1,016 s each on 16 vCPUs (AMD EPYC, Intel Xeon)."]}